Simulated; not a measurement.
{"formula": "Tl6MgCl8", "space_group": "Fm-3m", "property": "orbital make-up of the electronic states", "method": {"name": "r²SCAN+rVV10, with Löwdin's projections of the states", "program": "our DFT code", "known_error": "In our tests on 61 crystals, our DFT code and VASP agreed within 0.05 eV on a centre and 1 point on a share nine times in ten, but another choice of orbitals often changes a share by 10 to 60% of itself, and typically moves a centre by 0.1 eV, or by 0.3 for an early metal's d and 0.7 for a metal's p."}, "notes": ["Our DFT code projects the states on free atoms' orbitals, made orthogonal by Löwdin's method, and our own script averages over energy, so counts and shares are approximate.", "A shell's centre is the mean energy of the middle 80% of its filled states, over all its element's atoms, and its marks are the means around their 10% and 90% points. Its count includes its share of the bonds, so a formally empty shell has one too.", "Energies are from the valence-band top, and states are counted down to −17 eV. A shell may have gaps between its marks, so its centre is a mean and needn't be a level. Weight in a distant band can pull a mark far out, and the centre too.", "The shares of the highest filled and the lowest empty state are means over any states that are degenerate with them. Those within 0.3 eV can differ, since a flatter band nearby can outweigh that state.", "The rest of the states lies in shells that aren't named, such as most elements' outer s, or in no orbital, as between the atoms. Most metals' empty p shells aren't projected on, so their neighbours' counts and shares take in part of that weight.", "These states are calculated without spin–orbit coupling, which would split Tl 6p.", "The remaining notes are on the crystal's structure and ground state.", "Without spin–orbit coupling, the gap in r²SCAN+rVV10 of a halide of Tl or Pb is typically about 10% too narrow.", "With spin–orbit coupling a gap in r²SCAN+rVV10 is usually too narrow, so it needn't be nearer the real one than the gap without."], "caution": "The crystal's structure or ground state is in some doubt; see the notes after the results.", "values": {"filled_shells": {"Tl 6s": {"electrons_per_atom": 1.9, "centre_eV": -3.36, "lower_mark_eV": -4.8, "upper_mark_eV": -0.5}, "Tl 6p": {"electrons_per_atom": 0.7, "centre_eV": null, "lower_mark_eV": null, "upper_mark_eV": -1.5}, "Cl 3p": {"electrons_per_atom": 5.5, "centre_eV": -2.14, "lower_mark_eV": -3.9, "upper_mark_eV": -0.8}}, "shares_within_0.3_eV_of_the_valence_band_top_percent": {"Cl 3p": 61, "Tl 6s": 37, "Tl 6p": 1, "the rest": 1}, "shares_within_0.3_eV_of_the_conduction_band_bottom_percent": {"Tl 6p": 81, "Cl 3p": 2, "Tl 6s": 1, "the rest": 15}, "shares_of_the_highest_filled_state_percent": {"Cl 3p": 58, "Tl 6s": 41, "the rest": 1}, "shares_of_the_lowest_empty_state_percent": {"Tl 6p": 84, "the rest": 16}}, "structure": {"cell": {"a": 12.543}, "sites": [["Tl", "24d", 0, 0.25, 0.25], ["Mg", "4a", 0, 0, 0], ["Cl", "8c", 0.25, 0.25, 0.25], ["Cl", "24e", 0.203, 0, 0]], "relaxed_in": "r²SCAN+rVV10", "starting_structure": "a calculated one, made by putting other elements into a structure from the Materials Project or the Crystallography Open Database and relaxing it with the learned potential PET-OMat"}, "ground_state": {"method": "r²SCAN+rVV10", "program": "our DFT code", "energy_above_hull_meV_per_atom": 58, "magnetic_order": "none"}, "notes_on_the_results": {"notes": ["Part of Tl 6p lies far down, among the s bands, which pull its lower mark down to −14.5 eV, and can pull its centre too, which comes out at −4.76 eV, so neither is given as a value.", "The remaining notes are on the crystal's structure and ground state.", "Another structure of this formula, one from Alexandria in space group R-3, lies 30 meV per atom below the crystal."]}, "run_times": {"this_property": ["Our DFT code, r²SCAN+rVV10 single point with density of states (15 atoms, 4×4×4 k-mesh, 8×8×8 k-mesh for the density of states): 14 s on 16 vCPUs (Intel Xeon)."]}}